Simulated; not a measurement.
{"formula": "SrNiC2", "space_group": "Amm2", "property": "infrared spectrum", "method": {"name": "r²SCAN, from the harmonic vibrations at Γ and the Born charges", "program": "dft", "known_error": "In our tests of r²SCAN on 200 measured infrared and Raman lines of 41 crystals, half of the frequencies were within 1.6% and nine in ten within 7%, soft ones worst, but no intensity was compared with a measurement."}, "notes": ["Only a few kinds of bond are examined in naming a mode's motion, so it may also stretch others.", "The lines are at their harmonic, transverse frequencies. Stability away from Γ wasn't calculated. Intensities are areas, averaged over directions and for a mole of the formula as it's written. A relative one has the largest as 100, and is null where symmetry forbids the line. Brackets give the direction of the field that is absorbed. Only the main shares of the kinetic energy are given.", "The remaining notes are on the crystal's structure and ground state.", "In an intermetallic compound, boride, carbide or silicide of a transition metal, the gap in r²SCAN can be too wide as well as too narrow."], "caution": "Some of these results are doubtful; see the notes after them.", "structure": {"cell": {"a": 4.01, "b": 4.573, "c": 6.119}, "sites": [["Sr", "2a", 0, 0, 0], ["Ni", "2b", 0.5, 0, 0.3805], ["C", "4e", 0.5, 0.1452, 0.6871]], "relaxed_in": "r²SCAN", "starting_structure": "a calculated one from the Alexandria database"}, "values": {"infrared_active_lines": 8, "strongest_line_cm-1": null}, "ground_state": {"method": "r²SCAN", "program": "dft", "energy_above_hull_meV_per_atom": 0, "magnetic_order": "none"}, "notes_on_the_results": {"notes": ["In r²SCAN the gap is only 0.18 eV, under the 0.3 eV that we ask of an infrared spectrum. So the spectrum's numbers are only as calculated, and none but the number of lines counts as a value.", "By symmetry, the optical modes are A2, seen in Raman spectra alone; and 3A1 + 2B1 + 3B2, seen in both Raman and infrared spectra.", "The Born charges, as means over directions and each element's atoms, are 2.66 for Sr, −1.90 for Ni and −0.38 for C. A line's dipole needn't follow from the mean Born charges, since their principal values run from 2.17 to 3.34 for Sr, from −2.46 to −1.40 for Ni and from −0.97 to 0.21 for C."]}, "run_times": {"this_property": ["r²SCAN DFPT Γ-point phonons, permittivity and Born charges with their ground state (4 atoms, 640 k-points, further k-points of its own for the field's response): 45 s on 16 vCPUs (Intel Xeon)."]}}